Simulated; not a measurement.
{"formula": "Rh2Zn2B", "space_group": "P4/mbm", "property": "Bader charges", "method": {"name": "r²SCAN, with Bader's analysis of the density", "program": "our DFT code", "known_error": "In our tests on over 100 crystals, our DFT code's and VASP's mean charges of an element differed by 0.01 e in the median, and by about 0.3 e at most, in perchlorates, where our DFT code's match a calculation with all the electrons."}, "notes": ["A Bader charge is not an oxidation state: in a salt it's usually smaller, and in an alloy it also counts how the atoms share the space.", "Our own script averages the atoms' charges, and gives any maximum of the density on a bond between two like atoms of a non-metal or metalloid to those atoms.", "Electrons between the atoms, as in an electride, count as an atom's unless the density has a maximum there."], "values": {"mean_charges_e": {"Rh": -0.51, "Zn": 0.46, "B": 0.1}, "mean_basin_volumes_Å3": {"Rh": 15.9, "Zn": 12.1, "B": 8.8}}, "structure": {"cell": {"a": 5.644, "c": 4.066}, "sites": [["Rh", "4g", 0.1655, 0.6655, 0], ["Zn", "4h", 0.346, 0.846, 0.5], ["B", "2a", 0, 0, 0]], "relaxed_in": "r²SCAN", "starting_structure": "a calculated one from the Alexandria database"}, "ground_state": {"method": "r²SCAN", "program": "our DFT code", "energy_above_hull_meV_per_atom": 41, "magnetic_order": "none"}, "notes_on_the_results": {"notes": ["The remaining notes are on the crystal's structure and ground state.", "The crystal lies 41 meV per atom above another structure of this formula, one built by analogy with a form of Ir₂Zn₂B, in space group Cmcm."]}, "run_times": {"this_property": ["Our DFT code, r²SCAN single point with Bader charges (10 atoms, 686 k-points): 59 s on 4 vCPUs (Intel Xeon)."]}}